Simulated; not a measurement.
{"formula": "Mn2AlO4", "space_group": "Pnma", "property": "band gap and magnetic moments under pressure", "method": {"name": "r²SCAN+U (U = 1.7 eV on Mn), from cells of slightly less and more volume with the shape and atoms relaxed, at 0 K", "program": "dft", "known_error": "In our tests of r²SCAN on nine mostly stiff crystals without moments, the gap's dE/d ln V was on average 1.0 eV from the measured one and its dE/dP 7 meV per GPa, though a soft crystal's error per GPa can be many times that, and those tests say nothing of a magnet's slopes."}, "notes": ["The remaining notes are on the crystal's structure and ground state.", "In our tests on oxides, the gap in r²SCAN with a U missed measured ones by 0.5 eV on average, and was about as often too wide as too narrow.", "r²SCAN+U can choose the wrong magnetic order, or give one to a crystal that really has none."], "caution": "Some of these results are doubtful; see the notes after them.", "structure": {"cell": {"a": 10.249, "b": 6.226, "c": 4.915}, "sites": [["Mn", "4a", 0, 0, 0], ["Mn", "4c", 0.2213, 0.25, 0.4653], ["Al", "4c", 0.4106, 0.25, 0.9195], ["O", "4c", 0.0651, 0.25, 0.7572], ["O", "4c", 0.407, 0.25, 0.268], ["O", "8d", 0.1491, 0.5204, 0.2448]], "relaxed_in": "r²SCAN+U (U = 1.7 eV on Mn)", "starting_structure": "a calculated one from the Materials Project"}, "values": {"gap_slope_with_pressure_meV_per_GPa": -14.3, "gap_slope_with_log_volume_eV": 1.93, "least_direct_gap_slope_with_log_volume_eV": 1.78, "log_moment_slope_with_log_volume": 0.14, "hydrostatic_bulk_modulus_GPa": 135}, "ground_state": {"method": "r²SCAN+U", "program": "dft", "energy_above_hull_meV_per_atom": 95, "band_gap_eV": 0.66, "magnetic_order": "antiferromagnetic"}, "notes_on_the_results": {"notes": ["With 2% less and more volume (steps of 0.02 in ln V), and the shape and atoms relaxed, in the same magnetic order, the pressure changes by +2.81 and −2.58 GPa, which is a bulk modulus of 135 GPa. Each 1% of volume changes a by 0.50%, b by 0.33% and c by 0.18%.", "The r²SCAN+U gap changes by −36 meV when squeezed and by +41 meV when stretched, so dE/d ln V is 1.93 eV and dE/dP is −14.3 meV per GPa.", "The least direct gap changes by −36 meV when squeezed and by +35 meV when stretched, so its dE/d ln V is 1.78 eV and its dE/dP is −13.2 meV per GPa.", "The integral of the spin density's size, which is 1.29 μB per atom, changes by −0.28% when squeezed and by +0.29% when stretched, so d ln m/d ln V is 0.14.", "Its elastic constants didn't settle whether the structure is mechanically stable, and these results are for it with its symmetry kept.", "The remaining notes are on the crystal's structure and ground state.", "Another structure of this formula, one built by analogy in space group Imma, lies 74 meV per atom below the crystal."]}, "run_times": {"this_property": ["r²SCAN+U relaxation in a fixed cell, 6 runs (28 atoms, 120 k-points, spin-polarised): from 14 s (1 step) to 2.4 min (6 steps) on 16 vCPUs, summing to 5.8 min.", "r²SCAN+U single point with band energies, 3 runs (28 atoms, 120 k-points, bands at 65 k-points, spin-polarised): 27 to 45 s each on 16 vCPUs, summing to 1.9 min.", "Together these used 2.0 vCPU-hours."]}}